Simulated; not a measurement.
{"formula": "SbAs2", "space_group": "C2/m", "property": "band gap", "method": {"name": "HSE06, without phonons or spin–orbit coupling, but for the values that name the coupling", "program": "dft", "known_error": "In our tests HSE06 closed several narrow gaps, of up to 0.3 eV, and an optical one of 0.75 eV. A zero can also be false where the real crystal has a lower symmetry."}, "values": {"band_gap_eV": 0.0, "band_gap_with_spin_orbit_eV": 0.0}, "structure": {"cell": {"a": 11.931, "b": 3.426, "c": 8.688, "beta": 112.83}, "sites": [["Sb", "4i", 0.0657, 0, 0.1761], ["As", "4i", 0.1451, 0, 0.7815], ["As", "4i", 0.3875, 0, 0.431]], "relaxed_in": "r²SCAN+rVV10", "starting_structure": "a calculated one from the Alexandria database"}, "ground_state": {"method": "r²SCAN+rVV10", "program": "dft", "energy_above_hull_meV_per_atom": 91, "band_gap_eV": 0.0, "band_gap_with_spin_orbit_eV": 0.0, "magnetic_order": "none"}, "notes_on_the_results": {"notes": ["When HSE06 is made self-consistent with spin–orbit coupling, there is still no gap.", "The remaining notes are on the crystal's structure and ground state.", "Another structure of this formula, one from Alexandria in space group C2/m too but with its atoms arranged differently, lies 48 meV per atom below the crystal."]}, "run_times": {"this_property": ["HSE06 single point with band energies (6 atoms, 108 k-points, bands at 7 k-points): 29 s on 16 vCPUs (Intel Xeon).", "r²SCAN+SOC single point with band energies (6 atoms, 180 k-points, with a search for the band edges over many further k-points): 13 s on 16 vCPUs (Intel Xeon).", "HSE06+SOC single point with band energies (6 atoms, 108 k-points, bands at 5 k-points): 4.4 min on 16 vCPUs (Intel Xeon).", "r²SCAN single point, 2 runs (6 atoms): 10 s (54 k-points) and 24 s (600 k-points) on 4 vCPUs (Intel Xeon).", "r²SCAN single point with band energies (6 atoms, 288 k-points, bands at 420 k-points): 12 s on 16 vCPUs (Intel Xeon).", "Together these used 88 vCPU-minutes."]}}